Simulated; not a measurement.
{"formula": "LaFe", "space_group": "R-3m", "property": "magnetic ground state among collinear orders", "method": {"name": "r²SCAN+rVV10", "program": "dft", "known_error": "On metals of V to Ni other than oxides and halides in our tests, it told rightly whether a magnet has a net moment or is an antiferromagnet in 82 of 96, made strong magnets' net moments 14% too large on average, and gave moments to 13 of 22 that have no magnetic order. Its competing phases and elements may have used any of our builds. Put on one zero, their energies agreed within 0.13 meV per atom in nine of ten, but about one magnetic run in fifty ended in another state."}, "notes": ["The moments are spins alone, and a site's is that within a sphere whose radius is about 0.4 of its atom's shortest bond.", "r²SCAN puts the magnetic metals Cr, Fe and Co too low in energy beside many of their compounds, so one that has been made can seem unstable, most of all where that element is among its competing phases.", "Plain r²SCAN's moments in the antiferromagnetic metals that we tested were about right where the measured ones are large, but 1 to 2 μB too high where those are about 2 μB or less. Plain r²SCAN also gives moments, small or large, to many metals that have no magnetic order."], "caution": "Some of these results are doubtful; see the notes after them.", "structure": {"cell": {"a": 4.206, "c": 19.065}, "sites": [["La", "6c", 0, 0, 0.0963], ["Fe", "6c", 0, 0, 0.3234]], "relaxed_in": "r²SCAN+rVV10", "starting_structure": "a calculated one from the Alexandria database"}, "values": {"magnetic_order": "antiferromagnetic", "kind_of_order_is_decided_in_this_method": true, "net_moment_μB_per_formula_unit": 0.0, "site_moments_μB": {"La": [0.25, -0.25], "Fe": [2.55, -2.55]}, "list_of_orders": [{"order": "the ground state's order (spins opposed in none of the Fe–Fe pairs at 2.44 Å and all at 6.69 Å)", "energy_meV_per_magnetic_atom": -5.7}, {"order": "spins opposed in none of the Fe–Fe pairs at 2.44 Å and half at 6.69 Å", "energy_meV_per_magnetic_atom": -1.9}, {"order": "parallel spins", "energy_meV_per_magnetic_atom": 0}, {"order": "spins opposed in 1/3 of the Fe–Fe pairs at 2.44 Å and 2/3 at 6.69 Å", "energy_meV_per_magnetic_atom": 48}, {"order": "spins opposed in all of the Fe–Fe pairs at 2.44 Å and none at 6.69 Å", "energy_meV_per_magnetic_atom": 356}]}, "ground_state": {"method": "r²SCAN+rVV10", "program": "dft", "energy_above_hull_meV_per_atom": 224}, "notes_on_the_results": {"notes": ["By their coarse meshes of k-points, the list's energies can be several meV off.", "The crystal's relaxation moved far from the starting structure.", "The crystal's strongest bonds, judged by their lengths, formed layers before its relaxation, and now form a three-dimensional network.", "Spins are parallel out to 6.44 Å, and opposed in all of the Fe–Fe pairs at 6.45 Å and in all at 6.73 Å. The spins form alternating (001) layers, 6.4 Å apart.", "This is the lowest state found from 27 collinear starts. The list's distances and energies, per Fe, are from rougher runs with fewer k-points, on one structure from earlier in the search, far from the final one. With the two compared states relaxed and with the full k-points, this state lies 7.1 meV per Fe below parallel spins. The list leaves out further states, from +202 up."]}}